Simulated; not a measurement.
{"formula": "Mg2ZrPd8", "space_group": "C2/m", "property": "Bader charges", "method": {"name": "r²SCAN, with Bader's analysis of the density", "program": "our DFT code", "known_error": "In our tests on over 100 crystals, our DFT code's and VASP's mean charges of an element differed by 0.01 e in the median, and by about 0.3 e at most, in perchlorates, where our DFT code's match a calculation with all the electrons."}, "notes": ["Sites are numbered by element in the order of the structure's list, and are given only where an element's atoms differ by 0.05 e or more.", "A Bader charge is not an oxidation state: in a salt it's usually smaller, and in an alloy it also counts how the atoms share the space.", "Our own script averages the atoms' charges, and gives any maximum of the density on a bond between two like atoms of a non-metal or metalloid to those atoms.", "Electrons between the atoms, as in an electride, count as an atom's unless the density has a maximum there."], "structure": {"cell": {"a": 14.213, "b": 4.033, "c": 6.276, "beta": 106.54}, "sites": [["Mg", "4i", 0.2776, 0, 0.3475], ["Zr", "2a", 0, 0, 0], ["Pd", "4i", 0.0943, 0, 0.4572], ["Pd", "4i", 0.1804, 0, 0.9156], ["Pd", "4i", 0.3606, 0, 0.8148], ["Pd", "4i", 0.458, 0, 0.275]], "relaxed_in": "r²SCAN", "starting_structure": "a calculated one from the Alexandria database"}, "values": {"mean_charges_e": {"Mg": 1.59, "Zr": 1.83, "Pd": -0.63}, "charges_of_unlike_sites_e": {"Pd1": -0.69, "Pd2": -0.63, "Pd3": -0.73, "Pd4": -0.46}, "mean_basin_volumes_Å3": {"Mg": 5.6, "Zr": 12.4, "Pd": 18.6}}, "ground_state": {"method": "r²SCAN", "program": "our DFT code", "energy_above_hull_meV_per_atom": 59, "magnetic_order": "none"}, "run_times": {"this_property": ["Our DFT code, r²SCAN single point with Bader charges (11 atoms, 576 k-points): 28 s on 16 vCPUs (Intel Xeon)."]}}